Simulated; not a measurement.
{"formula": "Ba4SbIBr2", "space_group": "P2/m", "property": "relaxed structure and formation energy", "method": {"name": "r²SCAN+rVV10", "program": "dft"}, "notes": ["A learned potential took the relaxation's first steps, and DFT finished it. No distortion of lower symmetry was looked for, except any that an order of spins or orbitals brings, so the crystal may be unstable against one.", "The values with spin–orbit coupling rest on a further run, with no atom moved. All the others leave it out.", "The hull is built from a list of measured and predicted phases of these elements, in the same method. Most of those were relaxed by a learned potential and then loosely by DFT, which in a few left the potential's cell as it was.", "The states at the Fermi level are averaged over about 0.1 eV.", "A label such as Ba1 counts that element's sites, in the structure's order.", "Our list of phases has no other structure of this formula, so none was compared."], "structure": {"cell": {"a": 8.156, "b": 4.888, "c": 8.407, "beta": 110.18}, "sites": [["Ba", "2m", 0.2582, 0, 0.7627], ["Ba", "2n", 0.2511, 0.5, 0.2401], ["Sb", "1a", 0, 0, 0], ["I", "1f", 0, 0.5, 0.5], ["Br", "1e", 0.5, 0.5, 0], ["Br", "1g", 0.5, 0, 0.5]], "relaxed_in": "r²SCAN+rVV10", "before_relaxation": {"source": "a calculated one from the Alexandria database", "space_group": "P2/m", "cell": {"a": 8.359, "b": 4.964, "c": 8.552, "beta": 110.02}, "sites": [["Ba", "2m", 0.2545, 0, 0.765], ["Ba", "2n", 0.2462, 0.5, 0.2358], ["Sb", "1a", 0, 0, 0], ["I", "1f", 0, 0.5, 0.5], ["Br", "1e", 0.5, 0.5, 0], ["Br", "1g", 0.5, 0, 0.5]]}}, "values": {"formation_energy_eV_per_atom": -1.771, "energy_above_hull_meV_per_atom": 29, "cohesive_energy_eV_per_atom": 3.79, "band_gap_eV": 0.0, "states_at_fermi_level_per_eV_per_atom": 0.45, "unenhanced_sommerfeld_coefficient_mJ_per_K2_per_mol_of_atoms": 1.07, "density_g_per_cm3": 5.06, "volume_Å3_per_atom": 39.32, "magnetic_order": "none", "formation_energy_with_spin_orbit_eV_per_atom": -1.767, "band_gap_with_spin_orbit_eV": 0.0, "states_at_fermi_level_with_spin_orbit_per_eV_per_atom": 0.45, "dimensions_of_bonding": 3, "is_polar": false, "nearest_neighbours_Å": {"Ba–Br": 3.32, "Ba–Sb": 3.36, "Ba–I": 3.47}, "neighbours": {"Ba1": "3 Br (2 at 3.34 and 1 at 3.43 Å), 1 Sb at 3.36 Å and 2 I at 3.48 Å", "Ba2": "3 Br (1 at 3.32 and 2 at 3.44 Å), 2 Sb at 3.37 Å and 1 I at 3.47 Å [BaBr₃I, with angles of 87, 91, 92 and 179°]", "Sb": "6 Ba (2 at 3.36 and 4 at 3.37 Å) [octahedron]", "I": "6 Ba (2 at 3.47 and 4 at 3.48 Å)", "Br1": "6 Ba (2 at 3.32 and 4 at 3.34 Å)", "Br2": "6 Ba (2 at 3.43 and 4 at 3.44 Å)"}, "lowest_mixture_of_other_formulas": [{"formula": "BaIBr", "space_group": "Pnma", "share_of_atoms": 0.375, "formation_energy_eV_per_atom": -2.372, "structure_is_from": "the Materials Project"}, {"formula": "Ba5Sb3Br", "space_group": "P6_3/mcm", "share_of_atoms": 0.375, "formation_energy_eV_per_atom": -1.577, "structure_is_by_analogy": true}, {"formula": "BaBr2", "space_group": "Pnma", "share_of_atoms": 0.125, "formation_energy_eV_per_atom": -2.556, "structure_is_from": "the Materials Project"}, {"formula": "Ba", "share_of_atoms": 0.125}], "energy_above_that_mixture_meV_per_atom": 29}, "notes_on_the_results": {"notes": ["Through its 2 I and 3 Br, Ba1 shares edges with 8 Ba, and corners with 9 Ba (Ba–Br/I–Ba 88 to 180°). Through its 1 I and 3 Br, Ba2 shares edges with 5 Ba, and corners with 10 Ba (Ba–Br/I–Ba 88 to 180°). That count leaves out Sb.", "The formation energy is relative to bcc Ba, rhombohedral Sb, solid I₂ and solid Br₂.", "No moments survive from a start with parallel spins."], "on_the_method": {"known_error": "On compounds with a large volume per atom in our tests, it missed measured formation enthalpies by 0.06 eV per atom and volumes by 1.7% on average. Its competing phases and elements may have used any of our builds. Put on one zero, their energies agreed within 0.13 meV per atom in nine of ten, but about one magnetic run in fifty ended in another state."}}, "run_times": {"relaxation_and_ground_state": ["The learned potential PET-MAD, first guess at the structure, which DFT may not use (8 atoms): 12 s on 4 vCPUs (Intel Xeon).", "r²SCAN+rVV10 single point, 2 runs (8 atoms): 15 s (120 k-points, light settings) and 30 s (32 k-points, spin-polarised) on 4 vCPUs (Intel Xeon).", "r²SCAN+rVV10 single point (8 atoms, 120 k-points, spin-polarised, light settings): 7 s on 16 vCPUs (Intel Xeon).", "r²SCAN+rVV10 relaxation, 2 runs (8 atoms): 11 s (120 k-points, 6 steps) and 28 s (294 k-points, 5 steps) on 16 vCPUs (Intel Xeon).", "r²SCAN+rVV10 single point with band energies (8 atoms, 144 k-points, bands at 236 k-points): 10 s on 16 vCPUs (Intel Xeon).", "r²SCAN+rVV10 single point with density of states (8 atoms, 54 k-points, 432-point k-mesh for the density of states): 14 s on 16 vCPUs (Intel Xeon).", "r²SCAN+rVV10+SOC single point with density of states (8 atoms, 54 k-points, 432-point k-mesh for the density of states): 48 s on 16 vCPUs (Intel Xeon).", "Together these used 35 vCPU-minutes."]}}